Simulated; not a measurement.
{"formula": "Hf5TaFe4", "space_group": "P4/mmm", "property": "Bader charges", "method": {"name": "r²SCAN, with Bader's analysis of the density", "program": "our DFT code", "known_error": "In our tests on over 100 crystals, our DFT code's and VASP's mean charges of an element differed by 0.01 e in the median, and by about 0.3 e at most, in perchlorates, where our DFT code's match a calculation with all the electrons."}, "notes": ["Sites are numbered by element in the order of the structure's list, and are given only where an element's atoms differ by 0.05 e or more.", "A Bader charge is not an oxidation state: in a salt it's usually smaller, and in an alloy it also counts how the atoms share the space.", "Our own script averages the atoms' charges, and gives any maximum of the density on a bond between two like atoms of a non-metal or metalloid to those atoms.", "Electrons between the atoms, as in an electride, count as an atom's unless the density has a maximum there.", "The values leave out spin–orbit coupling.", "The remaining notes are on the crystal's structure and ground state.", "r²SCAN puts the magnetic metals Cr, Fe and Co too low in energy beside many of their compounds, so one that has been made can seem unstable, most of all where that element is among its competing phases.", "r²SCAN can give a metal moments that are too large, or that the real one lacks, and can choose the wrong order."], "values": {"mean_charges_e": {"Hf": 1.19, "Ta": -0.75, "Fe": -1.3}, "charges_of_unlike_sites_e": {"Hf1": 1.27, "Hf2": 1.27, "Hf3": 1.06}, "mean_basin_volumes_Å3": {"Hf": 14.4, "Ta": 23.2, "Fe": 17.2}}, "structure": {"cell": {"a": 3.156, "c": 16.457}, "sites": [["Hf", "1a", 0, 0, 0], ["Hf", "2g", 0, 0, 0.1886], ["Hf", "2g", 0, 0, 0.3771], ["Ta", "1d", 0.5, 0.5, 0.5], ["Fe", "2h", 0.5, 0.5, 0.0948], ["Fe", "2h", 0.5, 0.5, 0.2847]], "relaxed_in": "r²SCAN", "starting_structure": "a calculated one from the Alexandria database"}, "ground_state": {"method": "r²SCAN", "program": "our DFT code", "energy_above_hull_meV_per_atom": 84, "magnetic_order": "antiferromagnetic"}, "run_times": {"this_property": ["Our DFT code, r²SCAN single point with Bader charges, with its SCF unconverged (20 atoms, 256 k-points, spin-polarised): 5.4 min on 16 vCPUs (AMD EPYC).", "Our DFT code, r²SCAN single point with Bader charges (20 atoms, 256 k-points, spin-polarised): 4.7 min on 32 vCPUs (AMD EPYC).", "Together these used 3.9 vCPU-hours."]}}